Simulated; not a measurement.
{"formula": "Mg2ScUN4", "space_group": "P2/m", "property": "effective masses", "method": {"name": "r²SCAN without spin–orbit coupling or phonons, as the bare bands' conductivity masses, averaged over each edge's carriers at 300 K", "program": "The DFT code and BoltzTraP2 26.3.1"}, "notes": ["A carrier's mass is the harmonic mean over directions.", "The distance to the next band is the least at one k-point, among the states within 0.1 eV of the edge.", "The moments are held in their order, which a real crystal may have lost at 300 K. Another order, even of nearly the same energy, can halve or double a heavy mass.", "Values are capped at 50 mₑ. A heavier mass is only rough, and the interpolation's noise can make it far too light.", "In reality an actinide's 5f bands are much changed by spin–orbit coupling and by correlation, which are left out, so the figures for any edge that is made of them are only a rough guide.", "The remaining notes are on the crystal's structure and ground state.", "A partly filled 5f shell has several states in r²SCAN, and a calculation can end in one that is up to 0.1 eV per atom above the lowest, with another gap and another ranking of the magnetic orders. In our tests against measurement, r²SCAN bound U₂N₃ too strongly, by 0.12 to 0.15 eV per atom, though it had UN's formation energy right.", "The ground state's moments on uranium are the spins alone, without the orbital moments that spin–orbit coupling brings. The real moments on uranium, and their order, may be quite different, or they may vanish.", "r²SCAN puts the filled 5f levels of uranium too high and the empty ones too low, so the real gap may be much wider than r²SCAN's.", "With spin–orbit coupling a gap in r²SCAN is usually too narrow, so it needn't be nearer the real one than the gap without.", "r²SCAN can choose the wrong magnetic order, or give one to a crystal that really has none."], "caution": "Some of these results are doubtful; see the notes after them.", "values": {"electron_mass_mₑ": 7.8, "electron_masses_by_direction_mₑ": {"along [101]": 4.6, "along b": 9.9, "along [10−1]": 15}, "electron_density_of_states_mass_mₑ": 11, "effective_density_of_conduction_states_at_300_K_per_cm3": 8.6e+20, "distance_to_the_next_conduction_band_of_its_spin_eV": 0.0, "hole_mass_mₑ": 17, "hole_masses_by_direction_mₑ": {"along b": 12, "at 3° from a": 14, "at 3° from the normal to the ab plane": "over 50"}, "hole_density_of_states_mass_mₑ": 17, "effective_density_of_valence_states_at_300_K_per_cm3": 1.7e+21, "distance_to_the_next_valence_band_of_its_spin_eV": 0.89}, "structure": {"cell": {"a": 5.447, "b": 3.325, "c": 5.613, "beta": 108.64}, "sites": [["Mg", "1a", 0, 0, 0], ["Mg", "1f", 0, 0.5, 0.5], ["Sc", "1e", 0.5, 0.5, 0], ["U", "1g", 0.5, 0, 0.5], ["N", "2m", 0.2663, 0, 0.7495], ["N", "2n", 0.2562, 0.5, 0.2511]], "relaxed_in": "r²SCAN", "starting_structure": "a calculated one from the Alexandria database"}, "ground_state": {"method": "r²SCAN", "program": "dft", "energy_above_hull_meV_per_atom": 31, "magnetic_order": "antiferromagnetic"}, "notes_on_the_results": {"notes": ["Holes: 11.5 mₑ along b, 14.1 at 3° from a and 68 at 3° from the normal to the ab plane, with a harmonic mean of 17.3. Their density-of-states mass, with all bands and valleys, is 16.9 mₑ. At the edge's own wavevector, the next band of its spin lies 1.43 eV lower. Among the states within 0.1 eV of the edge, that vertical distance falls to about 0.89 eV.", "HSE06 puts a band edge in another valley, so the masses may differ from these.", "The gap of these bands, 1.10 eV, is well under HSE06's, 2.65, so their edges may be other states than the real ones, or have other shapes.", "The magnetic cell is twice as large as the crystal's primitive cell. That folds the bands, so the next band can be the same one, brought from another wavevector."], "on_the_method": {"known_error": "We have no test on magnets or on bands as narrow as its electrons' and holes', whose masses depend strongly on the functional, and whose real carriers often hop as small polarons."}}, "run_times": {"this_property": ["r²SCAN single point with band energies, 6 runs (16 atoms, 192 k-points, spin-polarised): from 10 s (bands at 87 k-points) to 65 s (bands at 320 k-points) on 16 vCPUs, summing to 3.2 min.", "BoltzTraP2, band interpolation and Boltzmann transport (16 atoms, 14 bands, 466 irreducible k-points): 9 s on 4 vCPUs (Intel Xeon).", "Together these used 52 vCPU-minutes."]}}